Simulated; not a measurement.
{"formula": "SrAu5", "space_group": "P6/mmm", "property": "shifts of the vibrations at Γ with pressure", "method": {"name": "harmonic modes at Γ, from force constants by perturbation theory in r²SCAN, in cells with 2% less and more volume, with the shape and atoms relaxed", "program": "The DFT code, with our own scripts for the modes and their slopes", "known_error": "In our only test on a metal, Sb, the slope was nearly twice the measured one, while in 14 insulators without moments, half of 62 measured slopes, all under 10 cm⁻¹ per GPa, were met within 0.4."}, "notes": ["A Grüneisen parameter is −d ln ν/d ln V, and a slope is that times the frequency over the bulk modulus, both at zero pressure and 0 K.", "Under 50 cm⁻¹ neither a Grüneisen parameter nor a slope counts as a value, since a small error in the forces can change them much.", "In our tests, two codes' Grüneisen parameters differed by up to 0.15 for lines above 170 cm⁻¹, and mostly by up to 0.4 for those from 90 to 150, and none under 90 was compared. For a line near 90 cm⁻¹ that pressure softens fast, they were −5.9 and −4.4.", "In our tests on 20 non-magnetic metals in r²SCAN, 1.5 times the k-points along each axis changed the highest line's Grüneisen parameter by 3% or less in 18, and by 10 and 14% in the other two.", "The k-points can move a metal's low modes far: in our tests a denser mesh raised one by half in one metal, and made a large imaginary one real in another.", "The values leave out spin–orbit coupling."], "caution": "Some of these results are doubtful; see the notes after them.", "structure": {"cell": {"a": 5.661, "c": 4.607}, "sites": [["Sr", "1a", 0, 0, 0], ["Au", "2c", "1/3", "2/3", 0], ["Au", "3g", 0.5, 0, 0.5]], "relaxed_in": "r²SCAN", "starting_structure": "a measured one from the Crystallography Open Database"}, "values": {"highest_mode_slope_cm-1_per_GPa": 5.1, "highest_mode_gruneisen_parameter": 3.02, "least_gruneisen_parameter_of_modes_from_50_cm-1": 2.1, "modes": [{"frequency_cm-1": 42, "symmetry": "A2u", "allowed_in": "infrared", "gruneisen_parameter": null, "slope_cm-1_per_GPa": null, "kinetic_energy_and_motion": "Sr 91%"}, {"frequency_cm-1": 46, "symmetry": "B1u", "allowed_in": "neither Raman nor infrared", "gruneisen_parameter": null, "slope_cm-1_per_GPa": null, "kinetic_energy_and_motion": "Au 100%"}, {"frequency_cm-1": 57, "symmetry": "E1u", "allowed_in": "infrared", "gruneisen_parameter": 2.9, "slope_cm-1_per_GPa": 1.6, "kinetic_energy_and_motion": "Au 89%"}, {"frequency_cm-1": 73, "symmetry": "E2g", "allowed_in": "Raman", "gruneisen_parameter": 3.0, "slope_cm-1_per_GPa": 2.2, "kinetic_energy_and_motion": "Au 100%"}, {"frequency_cm-1": 82, "symmetry": "E2u", "allowed_in": "neither Raman nor infrared", "gruneisen_parameter": 3.5, "slope_cm-1_per_GPa": 2.8, "kinetic_energy_and_motion": "Au 100%"}, {"frequency_cm-1": 104, "symmetry": "E1u", "allowed_in": "infrared", "gruneisen_parameter": 3.1, "slope_cm-1_per_GPa": 3.2, "kinetic_energy_and_motion": "Au 55%, Sr 45%"}, {"frequency_cm-1": 116, "symmetry": "B1g", "allowed_in": "neither Raman nor infrared", "gruneisen_parameter": 2.3, "slope_cm-1_per_GPa": 2.6, "kinetic_energy_and_motion": "Au 100%"}, {"frequency_cm-1": 122, "symmetry": "E1u", "allowed_in": "infrared", "gruneisen_parameter": 2.9, "slope_cm-1_per_GPa": 3.5, "kinetic_energy_and_motion": "Au 65%, Sr 35%"}, {"frequency_cm-1": 162, "symmetry": "A2u", "allowed_in": "infrared", "gruneisen_parameter": 2.1, "slope_cm-1_per_GPa": 3.4, "kinetic_energy_and_motion": "Au 100%"}, {"frequency_cm-1": 171, "symmetry": "B2u", "allowed_in": "neither Raman nor infrared", "gruneisen_parameter": 3.02, "slope_cm-1_per_GPa": 5.1, "kinetic_energy_and_motion": "Au 100%"}], "bulk_modulus_GPa": 101, "percent_change_of_axes_for_1_percent_of_volume": {"a": 0.43, "c": 0.14}}, "ground_state": {"method": "r²SCAN", "program": "dft", "energy_above_hull_meV_per_atom": 0, "magnetic_order": "none"}, "notes_on_the_results": {"notes": ["If it's really a metal, free electrons largely hide the infrared lines.", "A separate calculation of its harmonic spectrum, by frozen waves, found no imaginary mode at its own wavevectors.", "The remaining notes are on the crystal's structure and ground state.", "Learned potentials relaxed some other structures of this formula and put them higher, and DFT didn't calculate them, so one may still be lower."]}, "run_times": {"this_property": ["r²SCAN relaxation in a fixed cell, 5 runs (6 atoms, 891 k-points, 1 step): 8 s each on 16 vCPUs (AMD EPYC), summing to 40 s.", "r²SCAN DFPT Γ-point phonons with their ground state, 3 runs (6 atoms, 891 k-points): 6.8 to 7.3 min each on 16 vCPUs (AMD EPYC), summing to 21 min.", "Together these used 5.8 vCPU-hours."]}}